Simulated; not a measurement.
{"formula": "GeTe", "space_group": "Fm-3m", "property": "shifts of the vibrations at Γ with pressure", "method": {"name": "harmonic modes at Γ, from force constants by displacements in r²SCAN+rVV10, in cells with 1% less and more volume, with the shape and atoms relaxed", "program": "The DFT code, with our own scripts for the modes and their slopes", "known_error": "In our tests on 14 insulators without moments, half of 62 measured slopes, all under 10 cm⁻¹ per GPa, were met within 0.4, and nine in ten within 1.1."}, "notes": ["A line whose frequency is imaginary or zero is given no shift.", "Polar modes are taken at their transverse frequencies.", "A negative frequency is an imaginary one.", "The values leave out spin–orbit coupling.", "The remaining notes are on the crystal's structure and ground state.", "A real form can lie above another if it is made at high pressure or temperature. DFT can also misrank two forms, as r²SCAN puts rutile above anatase, and hcp Co above bcc.", "With spin–orbit coupling a gap in r²SCAN+rVV10 is usually too narrow, so it needn't be nearer the real one than the gap without."], "caution": "Some of these results are doubtful; see the notes after them.", "structure": {"cell": {"a": 5.945}, "sites": [["Ge", "4a", 0, 0, 0], ["Te", "4b", 0.5, 0.5, 0.5]], "relaxed_in": "r²SCAN+rVV10", "starting_structure": "a calculated one from the Materials Project"}, "values": {"highest_mode_slope_cm-1_per_GPa": null, "highest_mode_gruneisen_parameter": null, "least_gruneisen_parameter_of_modes_from_50_cm-1": null, "modes": [{"frequency_cm-1": -117, "symmetry": "T1u", "allowed_in": "infrared", "gruneisen_parameter": null, "slope_cm-1_per_GPa": null, "kinetic_energy_and_motion": "Ge 64%, Te 36%"}], "bulk_modulus_GPa": 56}, "measured": ["Measured on GeTe (R3m): bulk modulus 35 GPa (synchrotron powder XRD in a diamond anvil cell).", "Measured on GeTe (R3m): bulk modulus 36.7 GPa (resonant ultrasound spectroscopy at room temperature)."], "ground_state": {"method": "r²SCAN+rVV10", "program": "dft", "energy_above_hull_meV_per_atom": 49, "magnetic_order": "none"}, "notes_on_the_results": {"notes": ["An imaginary frequency means that in r²SCAN+rVV10 the crystal would distort along that vibration. Moving the atoms along the vibration at 117i cm⁻¹ would lower the space group to I4mm, R3m or Imm2, or further, depending on how its components are combined.", "No shift counts as a value, since the structure is unstable as calculated.", "Its harmonic spectrum, by frozen waves, isn't settled, since in the runs for the forces the crystal didn't keep the energy or the gap with which it relaxed. So its stability isn't known, and the same may have spoilt the numbers here.", "The remaining notes are on the crystal's structure and ground state.", "The crystal lies 49 meV per atom above another structure of this formula, one from Alexandria in space group R-3m, whose strongest bonds, judged by their lengths, form layers.", "In r²SCAN+rVV10, a gap as narrow as this crystal's is often half the real one, or less."]}, "run_times": {"this_property": ["r²SCAN+rVV10 relaxation in a fixed cell, 3 runs (2 atoms, 9×9×9 k-mesh, 1 step): 3 to 4 s each on 4 vCPUs (AMD EPYC), summing to 11 s.", "r²SCAN+rVV10 finite-difference Γ-point phonons with their ground state, 3 runs (2 atoms, 9×9×9 k-mesh): 7 to 8 s each on 4 vCPUs (AMD EPYC), summing to 22 s.", "Together these used 2.2 vCPU-minutes."]}}